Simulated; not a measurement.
{"formula": "C6H18Cl4MnN2", "space_group": "P2_1/c", "property": "effective masses", "method": {"name": "r²SCAN+rVV10 without spin–orbit coupling or phonons, as the bare bands' conductivity masses, averaged over each edge's carriers at 300 K", "program": "The DFT code and BoltzTraP2 26.3.1", "known_error": "We have no test on magnets or on bands as narrow as its electrons' and holes', whose masses depend strongly on the functional, and whose real carriers often hop as small polarons."}, "notes": ["The layers lie in the bc plane.", "A carrier's mass is the harmonic mean over directions.", "The distance to the next band is the least at one k-point, among the states within 0.1 eV of the edge.", "The moments are held in their order, which a real crystal may have lost at 300 K. Another order, even of nearly the same energy, can halve or double a heavy mass.", "Values are capped at 50 mₑ. A heavier mass is only rough, and the interpolation's noise can make it far too light.", "Coordinates of k are in the reciprocal axes of the conventional cell.", "The remaining notes are on the crystal's structure and ground state.", "Without a U, the gap in r²SCAN+rVV10 of a compound with moments on an open d shell can be several times too narrow.", "r²SCAN+rVV10 can choose the wrong magnetic order, or give one to a crystal that really has none."], "caution": "Some of these results are doubtful; see the notes after them.", "structure": {"cell": {"a": 13.381, "b": 7.234, "c": 7.036, "beta": 92.97}, "sites": [["N", "4e", 0.1715, 0.0171, 0.4938], ["H", "4e", 0.1134, 0.5515, 0.0542], ["H", "4e", 0.1614, 0.0088, 0.3478], ["H", "4e", 0.1679, 0.156, 0.528], ["H", "4e", 0.267, 0.7102, 0.0196], ["H", "4e", 0.2736, 0.5553, 0.2146], ["H", "4e", 0.3475, 0.028, 0.3184], ["H", "4e", 0.3532, 0.1828, 0.5115], ["H", "4e", 0.4566, 0.695, 0.0096], ["H", "4e", 0.4638, 0.5367, 0.1991], ["Mn", "2a", 0, 0, 0], ["C", "4e", 0.2693, 0.5644, 0.0596], ["C", "4e", 0.3557, 0.0359, 0.4739], ["C", "4e", 0.4556, 0.5469, 0.0434], ["Cl", "4e", 0.0192, 0.7287, 0.2308], ["Cl", "4e", 0.1842, 0.0447, 0.0311]], "relaxed_in": "r²SCAN+rVV10", "starting_structure": "a measured one from the Crystallography Open Database"}, "values": {"electron_mass_mₑ": 19, "electron_masses_by_direction_mₑ": {"along c": 13, "along b": 13, "normal to the bc plane": "over 50"}, "electron_mass_within_layers_mₑ": 13, "electron_density_of_states_mass_mₑ": 11, "effective_density_of_conduction_states_at_300_K_per_cm3": 9.1e+20, "conduction_bottom_at": "zone-boundary point k = (0.5, 0, 0)", "distance_to_the_next_conduction_band_of_its_spin_eV": 0.02, "hole_mass_mₑ": 14, "hole_masses_by_direction_mₑ": {"along c": 8.6, "along b": 11, "normal to the bc plane": "over 50"}, "hole_mass_within_layers_mₑ": 9.5, "hole_density_of_states_mass_mₑ": 9.5, "effective_density_of_valence_states_at_300_K_per_cm3": 7.4e+20, "valence_top_at": "zone-boundary point k = (0, 0, 0.5)", "distance_to_the_next_valence_band_of_its_spin_eV": 0.29}, "ground_state": {"method": "r²SCAN+rVV10", "program": "dft", "energy_above_hull_meV_per_atom": 47, "magnetic_order": "antiferromagnetic"}, "notes_on_the_results": {"notes": ["Electrons, whose edge lies at the zone-boundary point k = (0.5, 0, 0): 12.6 mₑ along c, 12.9 along b and over 3600 normal to the bc plane, with a harmonic mean of 19.1. Within the layers the mass runs from 12.6 mₑ along c to 12.9 along b, with a harmonic mean of 12.8. Their density-of-states mass, with all bands and valleys, is 10.9 mₑ. At the edge's own wavevector, the next band of its spin lies 0.11 eV higher. Among the states within 0.1 eV of the edge, that vertical distance falls to about 0.02 eV.", "Holes, whose edge lies at the zone-boundary point k = (0, 0, 0.5): 8.55 mₑ along c, 10.7 along b and 13000 normal to the bc plane, with a harmonic mean of 14.2. Within the layers the mass runs from 8.55 mₑ along c to 10.7 along b, with a harmonic mean of 9.49. Their density-of-states mass, with all bands and valleys, is 9.54 mₑ. At the edge's own wavevector, the next band of its spin lies 0.36 eV lower. Among the states within 0.1 eV of the edge, that vertical distance falls to about 0.29 eV.", "HSE06 puts the conduction bottom at Γ, so the electrons' masses may differ from these."]}, "run_times": {"this_property": ["r²SCAN+rVV10 single point with band energies, 5 runs (62 atoms, 75 k-points, spin-polarised): from 43 s (bands at 1 k-point) to 2.8 min (bands at 320 k-points) on 16 vCPUs (AMD EPYC), summing to 9.4 min.", "BoltzTraP2, band interpolation and Boltzmann transport (62 atoms, 12 bands, 296 irreducible k-points): 4 s on 4 vCPUs (Intel Xeon).", "Together these used 2.5 vCPU-hours."]}}